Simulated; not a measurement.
{"formula": "SiH2ClF", "space_group": "Cmc2_1", "property": "band gap", "method": {"name": "HSE06, without phonons or spin–orbit coupling, but for the values that name the coupling", "program": "dft", "known_error": "In our tests on crystals of molecules or rare-gas atoms, HSE06's gap was 2 to 4.6 eV narrower than our G₀W₀'s and 3.8 narrower than one measured band gap, though 0.3 above one edge of absorption."}, "notes": ["HSE06's band edges were sought on its k-mesh, at points where the ground state's bands lie at or near their edges, and where its own levels pointed to a narrower gap. So a place that symmetry doesn't fix is usually taken from those bands, and is only rough.", "Coordinates of k are in the reciprocal axes of the conventional cell."], "values": {"band_gap_eV": 6.71, "gap_type": "indirect", "valence_top_at": "zone-boundary point k = (0, 1, 0)", "conduction_bottom_at": "near k = (0, 1, 0.45)", "least_direct_gap_eV": 7.06, "least_direct_gap_at": "near k = (0, 1, 0.4)", "band_gap_with_spin_orbit_eV": 6.71}, "structure": {"cell": {"a": 6.855, "b": 10.158, "c": 4.568}, "sites": [["Si", "4a", 0, 0.1649, 0], ["H", "8b", 0.1815, 0.1059, 0.1095], ["Cl", "4a", 0, 0.3619, 0.0901], ["F", "4a", 0, 0.1505, 0.6506]], "relaxed_in": "r²SCAN+rVV10", "starting_structure": "a calculated one, made by putting other elements into a structure from the Materials Project or the Crystallography Open Database and relaxing it with the learned potential PET-OMat"}, "ground_state": {"method": "r²SCAN+rVV10", "program": "dft", "energy_above_hull_meV_per_atom": 18, "band_gap_eV": 5.81, "magnetic_order": "none"}, "notes_on_the_results": {"notes": ["Spin–orbit coupling doesn't change the gap in r²SCAN on this structure, and so is taken not to change HSE06's."]}, "run_times": {"this_property": ["HSE06 single point with band energies (10 atoms, 36 k-points, bands at 4 k-points): 9 s on 16 vCPUs (Intel Xeon).", "r²SCAN single point, 2 runs (10 atoms): 9 s (75 k-points) and 16 s (252 k-points) on 4 vCPUs (Intel Xeon).", "r²SCAN single point with band energies, 3 runs (10 atoms, 75 k-points): from 10 s (bands at 7 k-points) to 28 s (bands at 87 k-points) on 4 vCPUs (Intel Xeon), summing to 51 s.", "r²SCAN+SOC single point with band energies (10 atoms, 75 k-points, with a search for the band edges over many further k-points): 19 s on 16 vCPUs (Intel Xeon).", "Together these used 13 vCPU-minutes.", "Of these, the runs added for a study of the band edges with spin–orbit coupling (methods run: r²SCAN, r²SCAN+SOC) used 10 vCPU-minutes.", "A calculation may also rest on runs that weren't added for it."]}}